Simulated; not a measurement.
{"formula": "Sc2Cr4Ga3N3", "space_group": "C2/c", "property": "effective masses", "method": {"name": "r²SCAN without spin–orbit coupling or phonons, as the bare bands' conductivity masses, averaged over each edge's carriers at 300 K", "program": "The DFT code and BoltzTraP2 26.3.1", "known_error": "We have no test on magnets, whose masses depend strongly on the functional."}, "notes": ["A carrier's mass is the harmonic mean over directions.", "The distance to the next band is the least at one k-point, among the states within 0.1 eV of the edge.", "The moments are held in their order, which a real crystal may have lost at 300 K. Another order, even of nearly the same energy, can halve or double a heavy mass.", "Coordinates of k are in the reciprocal axes of the conventional cell.", "The remaining notes are on the crystal's structure and ground state.", "r²SCAN can choose the wrong magnetic order, or give one to a crystal that really has none."], "caution": "Some of these results are doubtful; see the notes after them.", "structure": {"cell": {"a": 9.055, "b": 5.181, "c": 13.433, "beta": 103.26}, "sites": [["Sc", "8f", 0.0494, 0.0835, 0.8994], ["Cr", "8f", 0.1122, 0.4155, 0.0865], ["Cr", "8f", 0.2218, 0.4155, 0.4135], ["Ga", "4e", 0, 0.4813, 0.25], ["Ga", "8f", 0.2165, 0.1308, 0.2501], ["N", "4c", 0.25, 0.25, 0], ["N", "8f", 0.0843, 0.2531, 0.4999]], "relaxed_in": "r²SCAN", "starting_structure": "a calculated one from the Open Quantum Materials Database"}, "values": {"electron_mass_mₑ": 1.4, "electron_masses_by_direction_mₑ": {"at 14° from a": 1.1, "along b": 1.6, "at 14° from the normal to the ab plane": 1.7}, "electron_density_of_states_mass_mₑ": 3.1, "effective_density_of_conduction_states_at_300_K_per_cm3": 1.4e+20, "conduction_bottom_at": "near k = (0.07, 0, −0.04)", "distance_to_the_next_conduction_band_of_its_spin_eV": 0.02, "hole_mass_mₑ": 0.87, "hole_masses_by_direction_mₑ": {"at 25° from [101]": 0.73, "along b": 0.75, "at 2° from [10−1]": 1.4}, "hole_density_of_states_mass_mₑ": 1.2, "effective_density_of_valence_states_at_300_K_per_cm3": 3.3e+19, "valence_top_at": "near k = (0, 0.64, 0)", "distance_to_the_next_valence_band_of_its_spin_eV": 0.2}, "ground_state": {"method": "r²SCAN", "program": "dft", "energy_above_hull_meV_per_atom": 99, "magnetic_order": "antiferromagnetic"}, "notes_on_the_results": {"notes": ["HSE06 puts the conduction bottom near k = (0.14, 0, −0.05), so the electrons' masses may differ from these.", "HSE06 puts the valence top near k = (0.39, 0.54, −0.22), so the holes' masses may differ from these.", "The gap of these bands, 0.36 eV, is well under HSE06's, 0.69, but HSE06 can overstate the gaps of such compounds, so either may be the nearer.", "The real crystal may be a metal, without these band edges.", "The remaining notes are on the crystal's structure and ground state.", "Without a U, the gap in r²SCAN of a compound with moments on an open d shell can be several times too narrow."]}, "run_times": {"this_property": ["r²SCAN single point with band energies, 7 runs (24 atoms, 147 k-points, spin-polarised): from 23 s (bands at 14 k-points) to 6.0 min (bands at 320 k-points) on 16 vCPUs, summing to 20 min.", "BoltzTraP2, band interpolation and Boltzmann transport (24 atoms, 18 bands, 596 irreducible k-points): 61 s on 4 vCPUs (AMD EPYC).", "Together these used 5.4 vCPU-hours."]}}